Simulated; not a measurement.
{"formula": "C10H9N3", "space_group": "P-1", "property": "effective masses", "method": {"name": "r²SCAN+rVV10 without spin–orbit coupling or phonons, as the bare bands' conductivity masses, averaged over each edge's carriers at 300 K", "program": "The DFT code and BoltzTraP2 26.3.1"}, "notes": ["A carrier's mass is the harmonic mean over directions.", "The distance to the next band is the least at one k-point, among the states within 0.1 eV of the edge.", "A density-of-states mass gives the effective density of states at 300 K, and can lie under the conductivity mass where a band isn't parabolic.", "Coordinates of k are in the reciprocal axes of the conventional cell.", "The remaining notes are on the crystal's structure and ground state.", "In a crystal of molecules, the gap in r²SCAN+rVV10 was typically 35 to 45% narrower than by G₀W₀ in our tests."], "values": {"electron_mass_mₑ": 5.1, "electron_masses_by_direction_mₑ": {"at 9° from a": 2.9, "at 9° from the normal to the ab plane": 7.1, "normal to the ac plane": 10}, "electron_density_of_states_mass_mₑ": 5.2, "effective_density_of_conduction_states_at_300_K_per_cm3": 3e+20, "conduction_bottom_at": "Γ", "distance_to_the_next_conduction_band_eV": 0.12, "hole_mass_mₑ": 9.7, "hole_masses_by_direction_mₑ": {"at 4° from [1−1−1]": 4.9, "at 10° from [01−1]": 16, "at 10° from a": 24}, "hole_density_of_states_mass_mₑ": 7.1, "effective_density_of_valence_states_at_300_K_per_cm3": 4.7e+20, "valence_top_at": "zone-boundary point k = (0.5, 0.5, 0)", "distance_to_the_next_valence_band_eV": 0.25}, "structure": {"cell": {"a": 7.888, "b": 7.828, "c": 8.062, "alpha": 82.54, "beta": 62.74, "gamma": 73.92}, "sites": [["C", "2i", 0.063, 0.1936, 0.3406], ["C", "2i", 0.0649, 0.9294, 0.2079], ["C", "2i", 0.0846, 0.637, 0.106], ["C", "2i", 0.1422, 0.7425, 0.5974], ["C", "2i", 0.1437, 1.0045, 0.7271], ["C", "2i", 0.1617, 0.036, 0.2467], ["C", "2i", 0.2423, 0.5803, 0.4992], ["C", "2i", 0.243, 0.8428, 0.6318], ["C", "2i", 0.2638, 0.0879, 0.7597], ["C", "2i", 0.3853, 0.735, 0.0208], ["H", "2i", 0.0441, 0.3711, 0.7631], ["H", "2i", 0.0427, 0.6586, -0.0085], ["H", "2i", 0.143, 0.2684, 0.3702], ["H", "2i", 0.1937, 0.5104, 0.0843], ["H", "2i", 0.3172, 0.9873, 0.2083], ["H", "2i", 0.4002, 0.7953, 0.586], ["H", "2i", 0.4355, 0.8549, 0.9611], ["H", "2i", 0.4485, 0.6754, 0.1167], ["H", "2i", 0.4375, 0.6436, 0.9071], ["N", "2i", 0.171, 0.7755, 0.1141], ["N", "2i", 0.3181, 0.4461, 0.4198], ["N", "2i", 0.3725, 0.1445, 0.7829]], "relaxed_in": "r²SCAN+rVV10", "starting_structure": "a measured one from the Crystallography Open Database"}, "ground_state": {"method": "r²SCAN+rVV10", "program": "dft", "energy_above_hull_meV_per_atom": 256, "magnetic_order": "none"}, "notes_on_the_results": {"notes": ["The remaining notes are on the crystal's structure and ground state.", "Its volume ends 7% smaller than in the measured structure from which it began. The calculation leaves out thermal and zero-point expansion."], "on_the_method": {"known_error": "We have no test on crystals of molecules or on bands as narrow as its electrons' and holes', whose masses depend strongly on the functional, and whose real carriers often hop as small polarons."}}, "run_times": {"this_property": ["r²SCAN+rVV10 single point with band energies, 4 runs (44 atoms, 3×3×3 k-mesh): from 15 s (bands at 76 k-points) to 28 s (bands at 320 k-points) on 16 vCPUs (AMD EPYC), summing to 91 s.", "BoltzTraP2, band interpolation and Boltzmann transport (44 atoms, 5 bands, 344 irreducible k-points): 3 s on 4 vCPUs (Intel Xeon).", "Together these used 24 vCPU-minutes."]}}